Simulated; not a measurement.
{"what": "The passage of one Co atom through graphene with a 21.8° tilt boundary of pentagons and heptagons.", "series": ["Metals through graphene with a 21.8° tilt boundary of pentagons and heptagons (the metal changes)", "Co through openings in graphene (the opening changes)"], "method": "Plane-wave PAW DFT in our DFT code, with a smooth cutoff about 510 eV, Gaussian smearing of 0.05 eV, a dipole correction and a search for lower electronic states at each minimum and top. Structures, and every value that names no other method, are from r²SCAN+rVV10 on a shifted 2×2 k-mesh, at its own lattice constant. The values of HSE06+rVV10, rev-vdW-DF2, RPBE are single points at those structures, and not their own minima or saddles. HSE06's rVV10 has our DFT code's own fitted damping. RPBE has no dispersion. Each value under energies includes the change that r²SCAN+rVV10 gave on a shifted 4×4 k-mesh. The periodic cell is neutral, with one guest, and the sheet free-standing, with no substrate, metal film or field. Energies are static, with no zero-point or thermal terms, and with collinear spin and no spin–orbit coupling.", "search": "The learned potential PET-MAD-S 1.6 proposed the structures: it dropped the atom on up to ten spots of each face (or of one, where they're alike) and put it at 16 random places in the sheet, all within 2.3 Å of the defect's middle, and relaxed 7 ways through, of which 1 had its minima relaxed in DFT. The minima and tops given here were then relaxed in r²SCAN+rVV10, with every atom free and the cell fixed, the tops by a climbing elastic band. The atom was also dropped into the widest channel in r²SCAN+rVV10 itself. The path is the lowest over all those hops, which may be joined through copies by symmetry. Hops that looked far lower than the highest weren't climbed. No path was tried on which the atom stays behind in place of one of the sheet's, so a lower route may exist. The landings and the path were chosen on the coarser k-mesh. In choosing the deepest minimum, two more within 0.15 eV of the lowest were also compared on the finer one.", "lab_check": "The barriers are unchecked, as we found no measured one for a metal's passage through a known opening. Against related measurements, mostly on supported sheets or bulk crystals, r²SCAN+rVV10 missed two of our marks. Taking a top under the free atom's energy plus 0.3 eV as passable, it gave 4 of 5 reported outcomes (3 of them inferred with DFT's help), but not the only one that was blocked, Au at bilayer silica. For K on graphene it gave a binding 46% (0.46 eV) stronger, and a height just over 7% lower, than those on graphite, against marks of 25% and 7%. It met our marks on 6 bond lengths in graphene's holes (1.2% off on average; 4 are EXAFS fits of N-doped carbon powders) and on adatoms' sites and magnetism (5 of 6 right, but not Co's site).", "known_errors": "The search can miss a lower path or minimum. A second one, with other random starts and twice the effort, moved 5 of 58 random cases' barriers by over 0.1 eV: one down by 0.4 eV (53%), and four up by 8 to 14%. Another learned potential led DFT to a barrier over 0.1 eV lower in 2 of 27 (by 4 to 5%), and to such a deeper minimum in 1 of 28 (by 7% of its binding). Cells about twice as large moved 10 barriers by 0.05 eV on average (1.5% of their mean, but 45% of the smallest), and their binding energies by up to 7%, though the cases that depend most on the k-mesh weren't among them. In 4 cases VASP, on the same structures, differed by up to 0.02 eV in the barrier (at most 8%) and up to 0.13 eV in the binding energy (29% of that one).", "definitions": "A minimum counts if the guest has pulled none of the sheet's atoms from its place and lies within 3.1 Å of the defect's axis, or else only where no other was found. A landing is the lowest such one that an atom dropped from that side relaxed into, which can lie within the sheet, or at which the proposed paths stopped at over 0.5 Å from the middle on that side, if the way from there has the same top. A barrier is the path's top over that landing, so it leaves out the energy to get away again afterwards. The binding energy is the free atom's and the empty sheet's, less that of the deepest minimum that counts, which needn't lie on the path. A height is over the sheet's middle plane, as that lies about the atom. The solid metal is hcp Co.", "empty_sheet": {"cell": "C96", "unstrained_lattice_constant_A": 2.455, "faces_are_alike": true, "widest_straight_channel_radius_to_the_nuclei_A": 1.54, "buckling_A": 0.11, "cell_moment_muB": {"r²SCAN+rVV10": 0.0, "HSE06+rVV10": 0.0, "rev-vdW-DF2": 0.0, "RPBE": 0.0}, "work_function_of_the_upper_face_eV": 4.41, "about": "The cell holds two opposed boundaries, 9.7 Å apart, and its sides were relaxed before the guest came."}, "free_atom_moment_muB": {"r²SCAN+rVV10": 3.0, "HSE06+rVV10": 3.0, "rev-vdW-DF2": 3.0, "RPBE": 3.0}, "outcome": "In r²SCAN+rVV10 the cell's moment is 3 μB at the upper landing and 1 at the top, so the barrier assumes that the spin changes freely on the way.", "energies": {"barrier_from_above_eV": {"r²SCAN+rVV10": 3.93, "HSE06+rVV10": 4.82, "rev-vdW-DF2": 3.47, "RPBE": 3.48}, "binding_energy_eV": {"r²SCAN+rVV10": 1.15, "HSE06+rVV10": 0.74, "rev-vdW-DF2": 1.26, "RPBE": 0.58}, "top_over_the_free_atom_eV": {"r²SCAN+rVV10": 2.77, "HSE06+rVV10": 4.09, "rev-vdW-DF2": 2.22, "RPBE": 2.9}, "deepest_minimum_over_the_solid_metal_eV": {"r²SCAN+rVV10": 3.74}, "top_over_the_solid_metal_eV": {"r²SCAN+rVV10": 7.67}, "deepest_minimum_over_an_adatom_on_the_perfect_sheet_eV": {"r²SCAN+rVV10": -0.33, "HSE06+rVV10": -0.46, "rev-vdW-DF2": -0.48, "RPBE": -0.44}, "top_over_an_adatom_on_the_perfect_sheet_eV": {"r²SCAN+rVV10": 3.6, "HSE06+rVV10": 4.36, "rev-vdW-DF2": 3.0, "RPBE": 3.04}}, "agreement": {"barrier_from_above": "The 4 functionals span 1.35 eV (34% of r²SCAN+rVV10's value), and agree on the sign.", "binding_energy": "The 4 functionals span 0.68 eV (59% of r²SCAN+rVV10's value), and agree on the sign.", "top_over_the_free_atom": "The 4 functionals span 1.87 eV (68% of r²SCAN+rVV10's value), and agree on the sign."}, "rates": {"about": "log₁₀ of the passages a second of an atom at the upper landing, by Arrhenius's law with an assumed, and not calculated, attempt frequency of 10¹³ per second. It leaves out getting away on the far side, and the atom's leaving by easier ways.", "at_100_C": {"r²SCAN+rVV10": -40.1, "HSE06+rVV10": -52.1, "rev-vdW-DF2": -33.9, "RPBE": -34.0, "spread_in_decades": 18.2}, "at_400_C": {"r²SCAN+rVV10": -16.4, "HSE06+rVV10": -23.1, "rev-vdW-DF2": -13.0, "RPBE": -13.1, "spread_in_decades": 10.1}}, "landing_from_above": {"height_A": 1.71, "nearest_neighbours_A": {"C": [2.12, 2.19, 2.2, 2.25, 2.28, 2.34]}, "guest_hirshfeld_moment_muB": 2.49, "guest_bader_charge_e": 0.49, "largest_move_of_a_sheet_atom_A": 0.04, "cell_moment_muB": {"r²SCAN+rVV10": 2.9, "HSE06+rVV10": 2.97, "rev-vdW-DF2": 1.1, "RPBE": 1.17}, "work_function_of_the_upper_face_eV": 4.16}, "top_of_the_path": {"height_A": -0.19, "nearest_neighbours_A": {"C": [1.66, 1.69, 1.94, 1.98, 2.01, 2.06, 2.19]}, "guest_hirshfeld_moment_muB": 1.0, "guest_bader_charge_e": 0.73, "sheet_bonds_opened": ["C–C from 1.49 to 2.53 Å"], "largest_move_of_a_sheet_atom_A": 1.56, "cell_moment_muB": {"r²SCAN+rVV10": 1.0, "HSE06+rVV10": 1.0, "rev-vdW-DF2": 1.0, "RPBE": 1.0}, "work_function_of_the_upper_face_eV": 4.38, "energy_of_bending_the_sheet_alone_eV": 5.61}, "path": {"about": "From above to below, in r²SCAN+rVV10, without the finer mesh. Energies count from the landing from above, and the images' include the smearing's entropy.", "steps": [{"minimum_eV": 0.0, "height_A": 1.71, "nearest_neighbours_A": {"C": [2.12, 2.19, 2.2, 2.25, 2.28, 2.34]}}, {"hop": "not climbed, as it looked far lower than the highest"}, {"minimum_eV": 0.03, "height_A": 1.43, "nearest_neighbours_A": {"C": [2.04, 2.19, 2.19, 2.21, 2.21]}}, {"hop": "climbed", "top_eV": 3.94, "images_height_A": [1.43, 1.4, 1.28, -0.19, -1.54, -1.49, -1.43], "images_eV": [0.04, 0.05, 0.45, 3.94, 0.81, 0.11, 0.04], "images_cell_moment_muB": [1.0, 1.0, 1.0, 1.0, 1.0, 1.0, 1.0]}, {"minimum_eV": 0.03, "height_A": -1.43, "nearest_neighbours_A": {"C": [2.04, 2.19, 2.19, 2.21, 2.21]}}, {"hop": "not climbed, as it looked far lower than the highest"}, {"minimum_eV": 0.0, "height_A": -1.71, "nearest_neighbours_A": {"C": [2.12, 2.19, 2.2, 2.25, 2.28, 2.34]}}], "crosses_this_far_from_the_axis_A": 0.4}, "structures": {"about": "Cartesian positions in Å, from r²SCAN+rVV10, of the guest and of 24 of the sheet's atoms about its way.", "cell": [[13.051, 0.0, 0.0], [0.0, 19.346, 0.0], [0.0, 0.0, 14.0]], "empty": ["C -3.27 2.38 0.04", "C -2.78 1.10 0.05", "C -1.43 0.72 0.05", "C 0.95 1.38 0.04", "C -0.44 1.71 0.04", "C 1.84 2.52 0.03", "C 1.38 3.87 0.01", "C -2.31 3.41 0.02", "C -0.92 3.08 0.02", "C 0.00 4.16 0.01", "C 3.74 -1.10 0.05", "C 3.26 2.38 0.04", "C 3.26 -2.38 0.04", "C 2.89 0.00 0.06", "C 1.50 0.00 0.05", "C 3.74 1.10 0.05", "C 1.84 -2.52 0.03", "C -0.44 -1.71 0.04", "C 0.95 -1.38 0.04", "C -0.92 -3.08 0.02", "C 1.38 -3.87 0.01", "C -1.43 -0.72 0.05", "C -3.64 0.00 0.06", "C -2.78 -1.10 0.05"], "landing_from_above": ["Co 2.21 1.25 1.76", "C -3.27 2.38 0.05", "C -2.79 1.10 0.06", "C -1.44 0.72 0.06", "C 0.94 1.38 0.08", "C -0.46 1.72 0.06", "C 1.84 2.53 0.03", "C 1.38 3.88 0.01", "C -2.32 3.41 0.03", "C -0.92 3.09 0.04", "C 0.00 4.17 0.02", "C 3.75 -1.11 0.09", "C 3.26 2.39 0.02", "C 3.26 -2.38 0.06", "C 2.89 -0.01 0.09", "C 1.49 -0.02 0.05", "C 3.75 1.11 0.08", "C 1.84 -2.53 0.04", "C -0.45 -1.72 0.04", "C 0.94 -1.40 0.04", "C -0.92 -3.09 0.02", "C 1.38 -3.87 0.02", "C -1.43 -0.72 0.06", "C -3.64 0.00 0.06", "C -2.78 -1.11 0.06"], "top_of_the_path": ["Co 0.30 0.21 -0.99", "C -3.32 2.41 -0.24", "C -2.84 1.15 -0.50", "C -1.52 0.83 -0.74", "C 0.84 1.81 -0.85", "C -0.56 1.97 -0.66", "C 1.84 2.72 -0.66", "C 1.36 4.01 -0.30", "C -2.40 3.49 -0.15", "C -1.02 3.25 -0.33", "C -0.04 4.27 -0.18", "C 3.86 -1.21 -0.80", "C 3.24 2.39 -0.66", "C 3.34 -2.48 -0.57", "C 3.03 -0.15 -1.15", "C 1.74 -0.48 -1.42", "C 3.73 1.08 -0.87", "C 1.93 -2.73 -0.62", "C -0.43 -1.84 -0.83", "C 1.06 -1.70 -1.02", "C -0.90 -3.15 -0.46", "C 1.43 -3.99 -0.27", "C -1.45 -0.76 -0.80", "C -3.65 0.00 -0.43", "C -2.78 -1.11 -0.54"]}, "run_times": ["relaxation with r²SCAN+rVV10 in our DFT code (2 atoms): 4 s on 8 vCPUs (AMD EPYC).", "starting structures, relaxed by the learned potential PET-MAD-S 1.6 (96 atoms): 95 s on 4 vCPUs (AMD EPYC).", "relaxation with r²SCAN+rVV10 in our DFT code (96 atoms): 37 s on 16 vCPUs (AMD EPYC).", "r²SCAN+rVV10 relaxations in our DFT code, with searches for lower electronic states, 9 runs (96 to 97 atoms): 43 to 824 s each on 16 vCPUs (AMD EPYC).", "a search for resting places and paths, by the learned potential PET-MAD-S 1.6 (97 atoms): 889 s on 8 vCPUs (Intel Xeon).", "r²SCAN+rVV10 climbing elastic band in our DFT code, with a search for lower electronic states at its top (97 atoms): 1,729 s on 16 vCPUs (AMD EPYC).", "single points in our DFT code, with searches for lower electronic states, by r²SCAN+rVV10, rev-vdW-DF2, RPBE, 6 runs (1 to 97 atoms): 174 to 1,107 s each on 16 vCPUs (AMD EPYC, Intel Xeon 6975P-C).", "HSE06+rVV10 single point in our DFT code, started from r²SCAN+rVV10's, with searches for lower electronic states, 4 runs (1 to 97 atoms): 26 to 65 s each on one H200.", "single points in our DFT code, with searches for lower electronic states, by r²SCAN+rVV10 (96 atoms): 144 s on 16 vCPUs (AMD EPYC).", "r²SCAN+rVV10 relaxation of the solid metal in our DFT code (2 atoms): 12 s on 8 vCPUs (AMD EPYC)."]}